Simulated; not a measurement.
{"formula": "Cs2TaClF6", "space_group": "C2/m", "property": "refractive index and optical absorption", "method": {"name": "r²SCAN by independent particles, moved to HSE06's gap, without excitons, local fields, phonons or spin–orbit coupling", "program": "dft", "known_error": "In our tests on 54 crystals with direct gaps over 1.2 eV, it missed the refractive index measured below the gap by 3% on average, while Abbe numbers were about a quarter too high, and absorption near the edge was often only half the measured."}, "notes": ["The onsets share the error of HSE06's gap. We have no test on such crystals, and in our tests on other compounds of early transition metals HSE06 was usually wider than the measured gap, mostly an edge of absorption, by 0.4 to 1.0 eV.", "Coordinates of k are in the reciprocal axes of the conventional cell.", "The remaining notes are on the crystal's structure and ground state.", "The gap of a halide in r²SCAN is typically 25 to 35% too narrow, by our tests.", "With spin–orbit coupling a gap in r²SCAN is usually too narrow, so it needn't be nearer the real one than the gap without."], "caution": "Some of these results are doubtful; see the notes after them.", "values": {"refractive_index_at_long_wavelengths": 1.54, "electronic_permittivity": 2.36, "refractive_index_at_589_nm": 1.55, "refractive_index_at_589_nm_by_polarisation": {"perpendicular to the ab plane": 1.54, "along a": 1.56, "along b": 1.56}, "birefringence_at_long_wavelengths": 0.021, "birefringence_at_589_nm": 0.022, "abbe_number": 55, "onset_of_direct_absorption_at_1_per_μm_eV": 4.65, "onset_above_band_gap_eV": 0.01, "onset_of_direct_absorption_at_10_per_μm_eV": 7.94, "direct_absorption_at_589_nm_per_μm": 0, "efficiency_of_an_ideal_solar_cell_0.5_μm_thick_by_direct_absorption_percent": 0.0}, "structure": {"cell": {"a": 10.75, "b": 5.567, "c": 8.181, "beta": 111.99}, "sites": [["Cs", "4i", 0.215, 0, 0.6796], ["Ta", "2a", 0, 0, 0], ["Cl", "2d", 0, 0.5, 0.5], ["F", "4i", 0.1088, 0, 0.2474], ["F", "8j", 0.1113, 0.2405, 0.9617]], "relaxed_in": "r²SCAN", "starting_structure": "a calculated one from the Alexandria database"}, "ground_state": {"method": "r²SCAN", "program": "dft", "energy_above_hull_meV_per_atom": 38, "magnetic_order": "none"}, "notes_on_the_results": {"notes": ["Every transition is moved up by 0.99 eV, which makes the least direct gap 4.64 eV, as in HSE06. That is also its band gap.", "The transition across r²SCAN's least direct gap, at the zone-boundary point k = (1, 0, 0), is weak: its Kane energy 2|p|²/m is 0.04 eV, as a mean over polarisations. No transition at that point up to 3.0 eV higher has a mean Kane energy of 1 eV.", "Some polarisation reaches 1 per μm at 4.64 eV, and at 4.89 eV all of them do, a spread of 0.24 eV. The first polarisation lies at 5° from c and the last at 6° from a, 79° apart. In between, the strongest absorption falls back to 0.76 per μm, at 4.82 eV.", "Up to 12 eV, the mean ε₂, smoothed by 0.1 eV, has peaks of 6.1 at 8.8 eV and 1.3 at 10.1 eV.", "Spin–orbit coupling, which is left out, narrows the least direct gap by 0.11 eV, and may move the onsets by as much.", "The remaining notes are on the crystal's structure and ground state.", "The crystal's relaxation began in space group P-1 with 10 atoms in the primitive cell, and ended within 0.03 Å of the higher symmetry of space group C2/m."]}, "run_times": {"this_property": ["HSE06 single point with band energies (10 atoms, 24 k-points, bands at 5 k-points): 8 s on 16 vCPUs (Intel Xeon).", "r²SCAN single point with independent-particle optics (10 atoms, 80 k-points, 88 bands, k·p interpolation between the k-points): 81 s on 4 vCPUs (Intel Xeon).", "r²SCAN single point with independent-particle optics (10 atoms, 80 k-points, 1 k-point for the optics, 28 empty bands): 36 s on 4 vCPUs (Intel Xeon).", "Together these used 9.9 vCPU-minutes."]}}